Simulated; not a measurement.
{"formula": "PdPt5P", "space_group": "P4/mmm", "property": "relaxed structure and formation energy", "method": {"name": "r²SCAN", "program": "our DFT code", "known_error": "On alloys and other crystals with few anions or none in our tests, it missed measured formation enthalpies by 0.05 eV per atom and volumes by 1.5% on average. Its competing phases and elements may have used any of our builds. Put on one zero, their energies agreed within 0.13 meV per atom in nine of ten, but about one magnetic run in fifty ended in another state."}, "notes": ["A learned potential took the relaxation's first steps, and DFT finished it. No distortion of lower symmetry was looked for, except any that an order of spins or orbitals brings, so the crystal may be unstable against one.", "The values with spin–orbit coupling rest on a further run, with no atom moved. All the others leave it out. In our tests on six compounds, our DFT code and VASP differed by 0.01 eV per atom on average in the coupling's effect on the formation energy.", "The hull is built from a list of measured and predicted phases of these elements, in the same method. Most of those were relaxed by a learned potential and then loosely by DFT, which in a few left the potential's cell as it was.", "In our tests the cohesive energies of 22 transition metals missed by 0.4 eV per atom on average, and a compound carries its elements' errors in proportion.", "The states at the Fermi level are averaged over about 0.1 eV.", "A label such as Pt1 counts that element's sites, in the structure's order.", "The formation energy is relative to fcc Pd (ferromagnetic in r²SCAN, unlike the real metal; the moments lower that metal by about 10 meV per Pd atom), fcc Pt and black P (measured enthalpies usually start from red P or else from white P, which lies higher).", "Our list of phases has no other structure of this formula, so none was compared."], "values": {"formation_energy_eV_per_atom": -0.223, "energy_above_hull_meV_per_atom": 23, "cohesive_energy_eV_per_atom": 5.35, "band_gap_eV": 0.0, "states_at_fermi_level_per_eV_per_atom": 0.74, "unenhanced_sommerfeld_coefficient_mJ_per_K2_per_mol_of_atoms": 1.74, "density_g_per_cm3": 17.31, "volume_Å3_per_atom": 15.25, "magnetic_order": "none", "formation_energy_with_spin_orbit_eV_per_atom": -0.208, "band_gap_with_spin_orbit_eV": 0.0, "states_at_fermi_level_with_spin_orbit_per_eV_per_atom": 0.71, "dimensions_of_bonding": 3, "is_polar": false, "nearest_neighbours_Å": {"Pt–P": 2.42, "Pd–Pt": 2.76}, "neighbours": {"Pd": "12 Pt (4 at 2.76 and 8 at 2.85 Å) [cuboctahedron]", "Pt1": "4 Pd at 2.76 Å and 8 Pt at 2.85 Å [cuboctahedron]", "Pt2": "2 P at 2.42 Å (108° apart), 7 Pt (4 at 2.76, 2 at 2.85 and 1 at 2.86 Å) and 2 Pd at 2.85 Å", "P": "8 Pt at 2.42 Å [PPt₈ cube]"}, "shortest_distances_of_other_pairs_Å": {"Pd–Pd": 3.9}, "lowest_mixture_of_other_formulas": [{"formula": "Pt", "share_of_atoms": 0.429}, {"formula": "Pt5P2", "space_group": "C2/c", "share_of_atoms": 0.333, "formation_energy_eV_per_atom": -0.445, "structure_is_from": "the Materials Project"}, {"formula": "Pd3PtP", "space_group": "C2/m", "share_of_atoms": 0.238, "formation_energy_eV_per_atom": -0.413, "structure_is_from": "Alexandria"}], "energy_above_that_mixture_meV_per_atom": 23}, "structure": {"cell": {"a": 3.898, "c": 7.026}, "sites": [["Pd", "1a", 0, 0, 0], ["Pt", "1c", 0.5, 0.5, 0], ["Pt", "4i", 0, 0.5, 0.2968], ["P", "1b", 0, 0, 0.5]], "relaxed_in": "r²SCAN", "before_relaxation": {"source": "a calculated one from the Alexandria database", "space_group": "P4/mmm", "cell": {"a": 3.934, "c": 7.071}, "sites": [["Pd", "1a", 0, 0, 0], ["Pt", "1c", 0.5, 0.5, 0], ["Pt", "4i", 0, 0.5, 0.2967], ["P", "1b", 0, 0, 0.5]]}}, "notes_on_the_results": {"notes": ["No lower state came from starting with parallel or opposed spins."]}, "run_times": {"relaxation_and_ground_state": ["The learned potential PET-MAD, first guess at the structure, which DFT may not use (7 atoms): 12 s on 4 vCPUs (AMD EPYC).", "Our DFT code, r²SCAN single point, 12 runs: from 6 s (7 atoms, 294 k-points, light settings) to 18 s (14 atoms, 150 k-points, spin-polarised, light settings) on 4 vCPUs (AMD EPYC), summing to 2.0 min.", "Our DFT code, r²SCAN single point (14 atoms, 192 k-points, spin-polarised, light settings): 12 s on 16 vCPUs (AMD EPYC).", "Our DFT code, r²SCAN relaxation (7 atoms, 384 k-points, 5 steps): 11 s on 4 vCPUs (AMD EPYC).", "Our DFT code, r²SCAN relaxation (7 atoms, 810 k-points, 7 steps): 9 s on 16 vCPUs (AMD EPYC).", "Our DFT code, r²SCAN single point with band energies (7 atoms, 392 k-points, bands at 205 k-points): 14 s on 4 vCPUs (AMD EPYC).", "Our DFT code, r²SCAN single point with density of states (7 atoms, 216 k-points, 1,728-point k-mesh for the density of states): 13 s on 4 vCPUs (AMD EPYC).", "Our DFT code, r²SCAN+SOC single point with density of states (7 atoms, 216 k-points, 1,728-point k-mesh for the density of states): 16 s on 16 vCPUs (AMD EPYC).", "Together these used 21 vCPU-minutes."]}}